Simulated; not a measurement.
{"formula": "ScMn2SiC", "space_group": "Cmcm", "property": "optical response and colour of a metal", "method": {"name": "r²SCAN", "program": "dft", "known_error": "In our tests on 21 metals, its reflectance near 633 nm missed the measured one by 4 percentage points in the median, but by 19 to 28 in copper, TiN and AuAl₂, and in an earlier test by 38 in VN."}, "notes": ["The spectrum is that of independent particles, without local fields or spin–orbit coupling. The free electrons' damping isn't calculated, but taken as 0.1 eV. The transitions between bands are smeared by 0.1 eV, and their lifetimes, which would smooth peaks and dips, are left out.", "A reflectance is a flat surface's at normal incidence, and the colour is that of its mirror reflection in daylight. They and ε are means over polarisations. The film is free-standing and has that mean ε, and the sunlight is AM1.5G. The sphere is far smaller than the wavelength, and a value for a range is a mean over photon energy.", "These are the figures of the magnetic order that is given, and can change much with that order. The plasma energy and colour can be far off if the moments are false.", "The lowest plasmon is taken as the first energy at which ε₁ rises through zero with an ε₂ under 2, or under 5 if that zero is sharp. The strongest peak of energy loss can lie far higher. Over 8 eV ε₁ often grazes zero, so the plasmon can be many eV wide, and another zero could have counted. Its energy hasn't been tested against measurement.", "The remaining notes are on the crystal's structure and ground state.", "r²SCAN can give a metal moments that are too large, or that the real one lacks, and can choose the wrong order."], "structure": {"cell": {"a": 3.521, "b": 10.497, "c": 6.903}, "sites": [["Sc", "4c", 0, 0.4629, 0.25], ["Mn", "8f", 0, 0.1668, 0.0588], ["Si", "4c", 0, 0.7403, 0.25], ["C", "4a", 0, 0, 0]], "relaxed_in": "r²SCAN", "starting_structure": "a calculated one, made by putting other elements into a structure from the Materials Project or the Crystallography Open Database and relaxing it with the learned potential PET-OMat"}, "values": {"unscreened_plasma_energy_of_free_electrons_eV": 2.93, "least_unscreened_plasma_energy_over_polarisations_eV": 2.42, "polarisation_of_plasmon_and_onset": "along c", "lowest_plasmon_eV": 18.85, "interband_onset_eV": null, "reflectance_percent": {"450 nm": 44, "550 nm": 49, "633 nm": 50, "650 nm": 49}, "permittivity_at_633_nm": {"ε1": 5.2, "ε2": 20}, "interband_ε2": {"0.5 eV": 40, "0.75 eV": 31, "1 eV": 29, "1.25 eV": 26, "1.5 eV": 20, "2 eV": 20, "3 eV": 12, "5 eV": 9.2}, "colour_CIELAB": {"L*": 75, "a*": -1, "b*": 4, "C*": 5}, "sunlight_absorbed_by_an_opaque_piece_percent": 49, "daylight_through_a_10_nm_film_percent": 25, "width_of_hyperbolic_range_eV": 0.0, "absorption_of_a_small_sphere_in_water_um2_per_um3": {"400 to 700 nm": 15, "700 to 1350 nm": 5.5}, "mean_interband_ε2_from_800_to_2500_nm": 29}, "ground_state": {"method": "r²SCAN", "program": "dft", "energy_above_hull_meV_per_atom": 28, "magnetic_order": "ferromagnetic"}, "notes_on_the_results": {"notes": ["The free electrons' plasma energy is 2.93 eV (2.4 along a, 3.1 along b and 3.2 along c). The plasmon is given for light polarised along c, where the crystal conducts best. That polarisation's ε₁ first rises through zero at 0.73 eV, but with an ε₂ of 25 that is too damped to count as a plasmon. The lowest zero that is sharp, or has little loss, is the plasmon at 18.85 eV.", "For light polarised along c, the ε₂ of the transitions between bands is already over 1 at 0.3 eV, the lowest energy that is looked at, so no onset is given. A clear window, in which it stays under 1 just above the plasmon, is looked for only where the plasmon lies under 5 eV.", "At 633 nm, depending on the polarisation, it reflects 47% along a, 53% along b and 50% along c, a contrast of 6 points.", "The absorption of a small sphere of it in water has no strong, clear peak between 0.5 and 5 eV, but rises to 50 μm² per μm³ by 5 eV. The sphere's plasmon needs ε₁ near −3.5 and a small ε₂.", "From 4.87 eV to 5.93 eV, ε₁ is negative for one polarisation and positive for another, and that is the widest of several such stretches. But to count as hyperbolic it has to be larger in size than ε₂ in both, and no such range is 0.05 eV wide. Within that stretch it comes nearest at 5.45 eV, where ε is 0.63 + 7.2i along a, −1.7 + 12i along b and 1.2 + 8.7i along c."]}, "run_times": {"this_property": ["r²SCAN single point with independent-particle optics (10 atoms, 750 k-points, 71 empty bands, k·p interpolation between the k-points, spin-polarised): 12 min on 16 vCPUs (AMD EPYC)."]}}